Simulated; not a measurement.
{"formula": "CuMgMn4O8", "space_group": "P1", "property": "electric field gradients and quadrupole couplings", "method": {"name": "r²SCAN+U (U = 3 eV on Cu and 1.7 eV on Mn)", "program": "dft", "known_error": "In our tests on 74 crystals, none a known magnet or with a U, 83 quadrupole couplings lay typically 10% from the measured ones, but small ones can be far off, and in four salts with nearly degenerate d orbitals Fe's Mössbauer splittings were mostly 1.6 to 3 times too large."}, "notes": ["The gradients are for atoms at rest. Vzz is the tensor's principal value of largest size. A coupling is the size of eQVzz/h, for the isotope's tabulated quadrupole moment Q (Stone, IAEA, INDC(NDS)-0833, 2021). A site's number counts its element's sites in the structure's order.", "The gradients are those of the magnetic state, whose order, uneven filling of the orbitals or slight distortion can give a site a gradient or an asymmetry that the structure's symmetry forbids. Where it makes a site's atoms differ, the largest is given. An NQR line leaves out the hyperfine field of that order, which would split it.", "The remaining notes are on the crystal's structure and ground state.", "In our tests on ten oxides and oxychlorides of divalent Cu, the gap in r²SCAN with a U missed measured ones by 0.4 eV on average, and was from 1.0 too narrow to 0.4 too wide.", "r²SCAN+U can choose the wrong magnetic order, or give one to a crystal that really has none.", "Where Cu is beyond divalent, the gap and the moments can be false: r²SCAN with a U gave both to LaCuO₃, whose films are paramagnetic metals (Wang et al., arXiv:2504.07369, 2025).", "With a U, an order of the d orbitals can distort a crystal far more than it really does."], "caution": "Some of these results are doubtful; see the notes after them.", "values": {"sites": {"Cu": {"Vzz_1e21_V_per_m2": -15.4, "asymmetry": 0.74, "Vzz_axis": "at 89° to its shortest bond (to O)", "isotope": "63Cu", "quadrupole_coupling_size_MHz": 81.8, "highest_NQR_line_MHz": 44.5}, "Mg": {"Vzz_1e21_V_per_m2": -0.66, "asymmetry": 0.52, "isotope": "25Mg", "quadrupole_coupling_size_MHz": 3.17, "highest_NQR_line_MHz": 0.907}, "Mn1": {"Vzz_1e21_V_per_m2": -1.73, "asymmetry": 0.68, "isotope": "55Mn", "quadrupole_coupling_size_MHz": 13.8, "highest_NQR_line_MHz": 3.84}, "Mn2": {"Vzz_1e21_V_per_m2": -1.92, "asymmetry": 0.72, "isotope": "55Mn", "quadrupole_coupling_size_MHz": 15.3, "highest_NQR_line_MHz": 4.25}, "Mn3": {"Vzz_1e21_V_per_m2": 4.22, "asymmetry": 0.98, "isotope": "55Mn", "quadrupole_coupling_size_MHz": 33.7, "highest_NQR_line_MHz": 8.93}, "Mn4": {"Vzz_1e21_V_per_m2": -2.24, "asymmetry": 0.66, "isotope": "55Mn", "quadrupole_coupling_size_MHz": 17.9, "highest_NQR_line_MHz": 5.0}, "O1": {"Vzz_1e21_V_per_m2": -2.84, "asymmetry": 0.83, "isotope": "17O", "quadrupole_coupling_size_MHz": 1.76, "highest_NQR_line_MHz": 0.478}, "O2": {"Vzz_1e21_V_per_m2": -4.49, "asymmetry": 0.96, "isotope": "17O", "quadrupole_coupling_size_MHz": 2.78, "highest_NQR_line_MHz": 0.739}, "O3": {"Vzz_1e21_V_per_m2": -5.67, "asymmetry": 0.73, "isotope": "17O", "quadrupole_coupling_size_MHz": 3.51, "highest_NQR_line_MHz": 0.97}, "O4": {"Vzz_1e21_V_per_m2": 5.32, "asymmetry": 0.49, "isotope": "17O", "quadrupole_coupling_size_MHz": 3.29, "highest_NQR_line_MHz": 0.946}, "O5": {"Vzz_1e21_V_per_m2": 4.87, "asymmetry": 0.54, "isotope": "17O", "quadrupole_coupling_size_MHz": 3.02, "highest_NQR_line_MHz": 0.86}, "O6": {"Vzz_1e21_V_per_m2": -5.51, "asymmetry": 0.62, "isotope": "17O", "quadrupole_coupling_size_MHz": 3.41, "highest_NQR_line_MHz": 0.96}, "O7": {"Vzz_1e21_V_per_m2": -4.2, "asymmetry": 0.85, "isotope": "17O", "quadrupole_coupling_size_MHz": 2.6, "highest_NQR_line_MHz": 0.705}, "O8": {"Vzz_1e21_V_per_m2": -3.27, "asymmetry": 0.49, "isotope": "17O", "quadrupole_coupling_size_MHz": 2.02, "highest_NQR_line_MHz": 0.582}}}, "structure": {"cell": {"a": 5.767, "b": 5.779, "c": 6.064, "alpha": 118.22, "beta": 117.2, "gamma": 90.92}, "sites": [["Cu", "1a", 0, 0, 0], ["Mg", "1a", 0.6079, 0.3646, 0.2269], ["Mn", "1a", 0.3892, 0.6343, 0.7717], ["Mn", "1a", 0.5003, 0.9998, 0.5004], ["Mn", "1a", 0.9979, 0.9999, 0.5], ["Mn", "1a", 0.9999, 0.4978, 0.0002], ["O", "1a", 0.2107, 0.2497, 0.9859], ["O", "1a", 0.2479, 0.7757, 0.498], ["O", "1a", 0.2572, 0.2208, 0.5068], ["O", "1a", 0.272, 0.7797, 0.0725], ["O", "1a", 0.7256, 0.2216, 0.931], ["O", "1a", 0.7383, 0.7722, 0.4862], ["O", "1a", 0.7474, 0.2243, 0.4954], ["O", "1a", 0.793, 0.7511, 0.0168]], "relaxed_in": "r²SCAN+U (U = 3 eV on Cu and 1.7 eV on Mn)", "starting_structure": "a calculated one from the Materials Project"}, "ground_state": {"method": "r²SCAN+U", "program": "dft", "energy_above_hull_meV_per_atom": 36, "magnetic_order": "ferrimagnetic"}, "notes_on_the_results": {"notes": ["By Löwdin's projections, Cu's d orbitals hold 9.30 electrons, and dxy + dx²−y² − (dxz + dyz)/2 − dz² is −0.59, with z along the axis of Vzz. These counts move charge from anions to cations, so they compare only between sites with like neighbours, and to about 0.03 electron. A positive imbalance makes Vzz more positive, but uneven p orbitals, which aren't counted, often outweigh it.", "Where the asymmetry is near 1, Vzz's sign and axis say little.", "The remaining notes are on the crystal's structure and ground state.", "The crystal's relaxation began in space group Cm with 14 atoms in the primitive cell, and didn't keep that symmetry.", "Learned potentials relaxed some other structures of this formula and put them higher, and DFT didn't calculate them, so one may still be lower.", "Against the structure on which the magnetic orders were first compared, the lowest one's relaxation strains the crystal by up to 1.3% and shifts atoms by up to 0.15 Å.", "The electrons with a U may settle in several states, and this is the lowest that a search found in this cell."]}, "run_times": {"this_property": ["r²SCAN+U single point with electric field gradients (14 atoms, 294 k-points, spin-polarised): 92 s on 16 vCPUs (AMD EPYC).", "r²SCAN+U single point (14 atoms, 294 k-points, spin-polarised): 96 s on 16 vCPUs (AMD EPYC).", "Together these used 50 vCPU-minutes."]}}